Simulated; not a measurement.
{"formula": "Eu2SiO4(CO3)", "space_group": "P-1", "property": "electric field gradients and quadrupole couplings", "method": {"name": "r²SCAN", "program": "dft", "known_error": "In our tests on 74 crystals, none a known magnet or with a U, 83 quadrupole couplings lay typically 10% from the measured ones, but small ones can be far off, and in four salts with nearly degenerate d orbitals Fe's Mössbauer splittings were mostly 1.6 to 3 times too large."}, "notes": ["The gradients are for atoms at rest. Vzz is the tensor's principal value of largest size. A coupling is the size of eQVzz/h, for the isotope's tabulated quadrupole moment Q (Stone, IAEA, INDC(NDS)-0833, 2021). A site's number counts its element's sites in the structure's order.", "Spin–orbit coupling is left out, which can move the gradients at and beside Eu. In our tests it moved some heavy elements' by next to nothing, and Bi's in Bi₂Se₃ by over half.", "The gradients are those of the magnetic state, whose order, uneven filling of the orbitals or slight distortion can give a site a gradient or an asymmetry that the structure's symmetry forbids. Where it makes a site's atoms differ, the largest is given. An NQR line leaves out the hyperfine field of that order, which would split it.", "The remaining notes are on the crystal's structure and ground state.", "r²SCAN puts Eu's filled 4f levels too high, which narrows the gap of a compound of divalent Eu or closes it, and its volume can be 5% too small. It also binds trivalent Eu too weakly, by about 0.6 eV for each Eu atom beyond its usual error, in our test against measurement.", "Beside the open 4f shell of trivalent Ce, Eu or Yb, the gap in r²SCAN usually opens at the 4f levels, and was 4 to 8 times too narrow in our tests on five oxides.", "r²SCAN can choose the wrong magnetic order, or give one to a crystal that really has none."], "caution": "Some of these results are doubtful; see the notes after them.", "values": {"sites": {"Eu1": {"Vzz_1e21_V_per_m2": null}, "Eu2": {"Vzz_1e21_V_per_m2": null}, "Si": {"Vzz_1e21_V_per_m2": 1.64, "asymmetry": 0.51}, "C": {"Vzz_1e21_V_per_m2": 3.08, "asymmetry": 0.1}, "O1": {"Vzz_1e21_V_per_m2": 3.38, "asymmetry": 0.53, "Vzz_axis": "towards a neighbouring Si", "isotope": "17O", "quadrupole_coupling_size_MHz": 2.09, "highest_NQR_line_MHz": 0.597}, "O2": {"Vzz_1e21_V_per_m2": 11.4, "asymmetry": 0.81, "Vzz_axis": "towards a neighbouring C", "isotope": "17O", "quadrupole_coupling_size_MHz": 7.04, "highest_NQR_line_MHz": 1.92}, "O3": {"Vzz_1e21_V_per_m2": 3.34, "asymmetry": 0.05, "Vzz_axis": "towards a neighbouring Si", "isotope": "17O", "quadrupole_coupling_size_MHz": 2.07, "highest_NQR_line_MHz": 0.62}, "O4": {"Vzz_1e21_V_per_m2": 12.5, "asymmetry": 0.98, "isotope": "17O", "quadrupole_coupling_size_MHz": 7.74, "highest_NQR_line_MHz": 2.05}, "O5": {"Vzz_1e21_V_per_m2": 4.2, "asymmetry": 0.96, "Vzz_axis": "towards a neighbouring Si", "isotope": "17O", "quadrupole_coupling_size_MHz": 2.6, "highest_NQR_line_MHz": 0.692}, "O6": {"Vzz_1e21_V_per_m2": 4.4, "asymmetry": 0.4, "Vzz_axis": "towards a neighbouring Si", "isotope": "17O", "quadrupole_coupling_size_MHz": 2.72, "highest_NQR_line_MHz": 0.793}, "O7": {"Vzz_1e21_V_per_m2": 12.1, "asymmetry": 0.91, "Vzz_axis": "towards a neighbouring C", "isotope": "17O", "quadrupole_coupling_size_MHz": 7.47, "highest_NQR_line_MHz": 2.01}}}, "structure": {"cell": {"a": 6.561, "b": 6.647, "c": 6.797, "alpha": 94.69, "beta": 116.81, "gamma": 91.89}, "sites": [["Eu", "2i", 0.2264, 0.3503, 0.301], ["Eu", "2i", 0.2478, 0.0905, 0.7953], ["Si", "2i", 0.2436, 0.8487, 0.2651], ["C", "2i", 0.3124, 0.593, 0.7666], ["O", "2i", 0.0044, 0.2604, 0.9193], ["O", "2i", 0.1676, 0.7226, 0.7523], ["O", "2i", 0.1669, 0.0214, 0.4036], ["O", "2i", 0.235, 0.414, 0.6633], ["O", "2i", 0.3875, 0.6798, 0.4185], ["O", "2i", 0.3812, 0.9674, 0.1558], ["O", "2i", 0.4731, 0.3594, 0.1222]], "relaxed_in": "r²SCAN", "starting_structure": "a guess, made by putting other elements into another crystal's structure, and relaxing or resizing it with learned potentials"}, "ground_state": {"method": "r²SCAN", "program": "dft", "energy_above_hull_meV_per_atom": 0, "magnetic_order": "ferromagnetic"}, "notes_on_the_results": {"notes": ["In 10²¹ V/m², Vzz comes out as +19.6 (asymmetry 0.67) at Eu1 and −4.36 (asymmetry 0.45) at Eu2. That isn't given as a value, since the f shell isn't half full, and this calculation can't be relied on for which of its orbitals are filled.", "By Löwdin's projections, O2's p orbital along the axis of Vzz holds 1.42 electrons, and the two across it 1.70 each on average; O4's p orbital along the axis of Vzz holds 1.41 electrons, and the two across it 1.71 each on average; O7's p orbital along the axis of Vzz holds 1.42 electrons, and the two across it 1.71 each on average. These counts move charge from anions to cations, so they compare only between sites with like neighbours, and to about 0.03 electron. In our tests such counts followed large changes of a gradient, but not always those of about 10%.", "Where the asymmetry is near 1, Vzz's sign and axis say little.", "The remaining notes are on the crystal's structure and ground state.", "Its Eu has a moment of about 6 μB, which marks it as trivalent, or nearly so. The real trivalent ion has no moment in its ground state, since its orbital moment, which is left out here, cancels its spin. r²SCAN also puts its one empty majority-spin 4f level at or just above the Fermi level, which closes any real gap or makes it far too narrow."]}, "run_times": {"this_property": ["r²SCAN single point with electric field gradients (22 atoms, 168 k-points, spin-polarised): 4.5 min on 16 vCPUs (Intel Xeon).", "r²SCAN single point (22 atoms, 168 k-points, spin-polarised): 1.7 min on 16 vCPUs (AMD EPYC).", "Together these used 98 vCPU-minutes."]}}